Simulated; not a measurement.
{"formula": "SrSn2Te3", "space_group": "P-3m1", "property": "effective masses", "method": {"name": "r²SCAN+rVV10 without spin–orbit coupling or phonons, as the bare bands' conductivity masses, averaged over each edge's carriers at 300 K", "program": "The DFT code and BoltzTraP2 26.3.1", "known_error": "In our tests against HSE06 with spin–orbit coupling, r²SCAN's mean masses were 8% off for the electrons of 12 semiconductors and 13% off for the holes of nine, which were mostly too light."}, "notes": ["A carrier's mass is the harmonic mean over directions.", "The distance to the next band is the least at one k-point, among the states within 0.1 eV of the edge.", "Spin–orbit coupling on its heavy atoms can change the masses markedly.", "The remaining notes are on the crystal's structure and ground state.", "Without spin–orbit coupling, a narrow gap in r²SCAN+rVV10 of a compound of Sb, Te, Hg or Tl can be too wide as well as too narrow.", "With spin–orbit coupling a gap in r²SCAN+rVV10 is usually too narrow, so it needn't be nearer the real one than the gap without."], "structure": {"cell": {"a": 4.564, "c": 11.264}, "sites": [["Sr", "1a", 0, 0, 0], ["Sn", "2d", "1/3", "2/3", 0.3404], ["Te", "1b", 0, 0, 0.5], ["Te", "2d", "1/3", "2/3", 0.8222]], "relaxed_in": "r²SCAN+rVV10", "starting_structure": "a calculated one from the Open Quantum Materials Database"}, "values": {"electron_mass_mₑ": 0.26, "electron_masses_by_direction_mₑ": {"in the ab plane": 0.19, "along c": 0.93}, "electron_density_of_states_mass_mₑ": 0.28, "effective_density_of_conduction_states_at_300_K_per_cm3": 3.8e+18, "conduction_bottom_at": "Γ", "distance_to_the_next_conduction_band_eV": 0.24, "hole_mass_mₑ": 0.2, "hole_masses_by_direction_mₑ": {"in the ab plane": 0.16, "along c": 0.55}, "hole_density_of_states_mass_mₑ": 0.21, "effective_density_of_valence_states_at_300_K_per_cm3": 2.4e+18, "valence_top_at": "Γ", "distance_to_the_next_valence_band_eV": 1.15}, "ground_state": {"method": "r²SCAN+rVV10", "program": "dft", "energy_above_hull_meV_per_atom": 48, "magnetic_order": "none"}, "notes_on_the_results": {"notes": ["The remaining notes are on the crystal's structure and ground state.", "Another structure of this formula, one from Alexandria in space group Immm, lies 8 meV per atom below the crystal."]}, "run_times": {"this_property": ["r²SCAN+rVV10 single point with band energies (6 atoms, 144 k-points, bands at 31 k-points): 9 s on 4 vCPUs (AMD EPYC).", "r²SCAN+rVV10 single point with band energies, 5 runs (6 atoms, 144 k-points): from 8 s (bands at 255 k-points) to 10 s (bands at 320 k-points) on 16 vCPUs (AMD EPYC), summing to 46 s.", "BoltzTraP2, band interpolation and Boltzmann transport (6 atoms, 4 bands, 556 irreducible k-points): 17 s on 4 vCPUs (AMD EPYC).", "Together these used 14 vCPU-minutes."]}}